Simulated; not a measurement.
{"formula": "NbW5", "space_group": "Cmmm", "property": "surface energy and work function", "of": {"face": "(1 1 0)", "termination": "half a plane of Nb, with W at 0.68 Å beneath it as cut"}, "method": {"name": "r²SCAN on a slab", "program": "dft", "known_error": "In our r²SCAN tests, work functions were 0.2 eV too low on average and up to 0.7 (37 faces of 16 crystals), and five elements' mean surface energies within 21% of measurement; compounds' are untested."}, "notes": ["The surface stress is rough: in our test on one face of a metal, it went from 0.8 to 1.9 N/m with the mesh and the thickness.", "The cut leaves half of one plane on each side, and a face that ends in a whole plane can have very different values.", "The cut breaks 37.8 W–W (2.74 to 3.21 Å) and 29.4 Nb–W (2.77 to 3.19 Å) bonds per nm², for the two new faces together.", "The slab is bare and stoichiometric. A learned potential (PET-OMat) chose its cut and starting positions, from which r²SCAN relaxed it. A reconstruction may have been missed, and no other thickness was tried.", "The values leave out spin–orbit coupling."], "structure": {"cell": {"a": 4.507, "b": 9.567, "c": 4.507}, "sites": [["Nb", "2a", 0, 0, 0], ["W", "2c", 0.5, 0, 0.5], ["W", "4i", 0, 0.3316, 0], ["W", "4j", 0, 0.1678, 0.5]], "relaxed_in": "r²SCAN", "starting_structure": "a calculated one from the Alexandria database", "slab": {"atoms": 48, "thickness_A": 16.3, "surface_cell": {"a": 4.51, "b": 10.57, "gamma": 90.0}}}, "values": {"surface_energy_J_per_m2": 3.66, "work_function_eV": 3.9, "tensile_surface_stress_averaged_over_directions_N_per_m": 3.2, "outer_atoms_move_out_from_slab_middle_A": {"Nb": -0.17}}, "ground_state": {"method": "r²SCAN", "program": "dft", "energy_above_hull_meV_per_atom": 0, "magnetic_order": "none"}, "notes_on_the_results": {"notes": ["Another cut of this face gives 3.64 J/m², as the mean of its two sides."]}, "run_times": {"this_property": ["The learned potential PET-OMat, first guess at the structure, which DFT may not use (6 atoms): 8 s on 4 vCPUs (Intel Xeon).", "The learned potential PET-OMat, screening and relaxations of candidate slabs, 4 runs (at most 112 atoms): from 27 s (1 face) to 1.9 min (14 faces) on 16 vCPUs, summing to 3.6 min.", "r²SCAN relaxation in a fixed cell, 6 runs (cell with vacuum): from 41 s (18 atoms, 64 k-points, 6 steps) to 2.8 min (36 atoms, 32 k-points, 8 steps) on 16 vCPUs (Intel Xeon), summing to 9.5 min.", "r²SCAN single point, 11 runs: from 11 s (6 atoms, 2,112 k-points) to 3.2 min (36 atoms, 72 k-points, cell with vacuum) on 16 vCPUs (Intel Xeon), summing to 14 min.", "r²SCAN single point (6 atoms, 2,016 k-points): 62 s on 4 vCPUs (Intel Xeon).", "Together these used 7.2 vCPU-hours.", "These runs were for 6 cuts of its faces together."]}}